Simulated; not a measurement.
{"formula": "Na6P4O10·4H2O", "space_group": "P-1", "property": "elastic stiffness", "method": {"name": "r²SCAN, from the stresses under strains of about 1% with the atoms relaxed, at 0 K", "program": "dft", "known_error": "In our tests of r²SCAN on semiconductors and insulators without moments, the bulk modulus was typically 6% from the measured one (167 crystals), and the shear modulus 4%, mostly too high (57)."}, "notes": ["The constants are the independent ones, in Voigt's notation, with x along a and y in the plane of a and b.", "The first three moduli are a polycrystal's, as Hill's means of Reuss's and Voigt's bounds, and they give the sound speeds and the Debye temperature. The hydrostatic bulk modulus is a single crystal's, in the limit of zero pressure. The minimum conductivity is Cahill's estimate of what vibrations alone would carry in the same solid fully disordered, at high temperature, and isn't the crystal's.", "An elastically stable crystal can still have unstable vibrations.", "The remaining notes are on the crystal's structure and ground state.", "The gap in r²SCAN is typically 20 to 30% too narrow, by our tests."], "values": {"bulk_modulus_GPa": 41.3, "shear_modulus_GPa": 21.4, "young_modulus_GPa": 54.7, "poisson_ratio": 0.28, "elastically_stable": true, "elastic_constants_GPa": {"C11": 73.1, "C12": 30.4, "C13": 21.7, "C22": 68.3, "C23": 25.8, "C33": 75.6, "C44": 22.8, "C55": 16.7, "C66": 24.5, "C14": -0.1, "C15": -1.5, "C16": -2.9, "C24": 3.2, "C25": 1.0, "C26": 1.1, "C34": -7.8, "C35": -1.7, "C36": 3.8, "C45": 0.8, "C46": 0.6, "C56": 1.4}, "density_g_per_cm3": 2.29, "hydrostatic_bulk_modulus_GPa": 41.2, "bulk_modulus_bounds_GPa": [41.2, 41.4], "shear_modulus_bounds_GPa": [20.7, 22.1], "universal_anisotropy_index": 0.34, "bulk_over_shear_modulus": 1.93, "young_moduli_along_x_y_z_GPa": [57.2, 50.2, 59.8], "linear_compressibilities_along_x_y_z_per_TPa": [7.88, 7.81, 8.56], "longitudinal_sound_speed_km_per_s": 5.52, "transverse_sound_speed_km_per_s": 3.06, "mean_sound_speed_km_per_s": 3.41, "debye_temperature_K": 453, "minimum_lattice_thermal_conductivity_W_per_m_K": 1.3}, "structure": {"cell": {"a": 5.982, "b": 6.149, "c": 11.376, "alpha": 99.1, "beta": 95.97, "gamma": 117.62}, "sites": [["Na", "2i", 0.0766, 0.1739, 0.3802], ["Na", "2i", 0.2727, 0.3062, 0.081], ["Na", "2i", 0.3323, 0.491, 0.6451], ["H", "2i", 0.0921, 0.3694, 0.8535], ["H", "2i", 0.2236, 0.8042, 0.0137], ["H", "2i", 0.2399, 0.8924, 0.8893], ["H", "2i", 0.2533, 0.2314, 0.8254], ["P", "2i", 0.3423, 0.8342, 0.4293], ["P", "2i", 0.4067, 0.9249, 0.2513], ["O", "2i", 0.084, 0.8172, 0.443], ["O", "2i", 0.1822, 0.9039, 0.9661], ["O", "2i", 0.2345, 0.679, 0.1558], ["O", "2i", 0.2687, 0.3961, 0.8581], ["O", "2i", 0.3054, 0.9748, 0.7468], ["O", "2i", 0.3289, 0.1279, 0.2479], ["O", "2i", 0.3707, 0.6054, 0.4428]], "relaxed_in": "r²SCAN", "starting_structure": "a calculated one from the Materials Project"}, "ground_state": {"method": "r²SCAN", "program": "dft", "energy_above_hull_meV_per_atom": 72, "magnetic_order": "none"}, "run_times": {"this_property": ["r²SCAN relaxation in a fixed cell for the elastic constants, 13 runs (32 atoms, 75 k-points): from 21 s (3 steps) to 37 s (8 steps) on 16 vCPUs (AMD EPYC), summing to 6.2 min."]}}